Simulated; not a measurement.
{"formula": "Bi7Ta3O18", "space_group": "P1", "property": "band gap under pressure", "method": {"name": "r²SCAN, from cells of slightly less and more volume with the shape and atoms relaxed, at 0 K", "program": "dft", "known_error": "In our tests of r²SCAN on nine mostly stiff crystals without moments, the gap's dE/d ln V was on average 1.0 eV from the measured one and its dE/dP 7 meV per GPa, though a soft crystal's error per GPa can be many times that."}, "notes": ["The slopes leave out spin–orbit coupling, which can change them.", "The remaining notes are on the crystal's structure and ground state.", "With spin–orbit coupling a gap in r²SCAN is usually too narrow, so it needn't be nearer the real one than the gap without."], "caution": "Some of these results are doubtful; see the notes after them.", "structure": {"cell": {"a": 6.656, "b": 7.613, "c": 16.687, "alpha": 103.15, "beta": 94.25, "gamma": 90.06}, "sites": [["Bi", "1a", 0, 0, 0], ["Bi", "1a", 0.0026, 0.4813, 0.9765], ["Bi", "1a", 0.1321, 0.0335, 0.5847], ["Bi", "1a", 0.13, 0.541, 0.6197], ["Bi", "1a", 0.3002, 0.9045, 0.7991], ["Bi", "1a", 0.3578, 0.3891, 0.7959], ["Bi", "1a", 0.4679, 0.7556, 0.0162], ["Bi", "1a", 0.475, 0.2535, 0.0176], ["Bi", "1a", 0.6166, 0.8047, 0.6161], ["Bi", "1a", 0.6298, 0.2926, 0.5884], ["Bi", "1a", 0.669, 0.0986, 0.2011], ["Bi", "1a", 0.7205, 0.5941, 0.1899], ["Bi", "1a", 0.9016, 0.7033, 0.4118], ["Bi", "1a", 0.9589, 0.2158, 0.4049], ["Ta", "1a", 0.1914, 0.8428, 0.1882], ["Ta", "1a", 0.1951, 0.3411, 0.1903], ["Ta", "1a", 0.4183, 0.4611, 0.4168], ["Ta", "1a", 0.4239, 0.9565, 0.412], ["Ta", "1a", 0.8286, 0.6462, 0.7935], ["Ta", "1a", 0.8341, 0.1417, 0.7908], ["O", "1a", 0.1235, 0.579, 0.7599], ["O", "1a", 0.1284, 0.1779, 0.7781], ["O", "1a", 0.1181, 0.505, 0.4341], ["O", "1a", 0.1242, 0.9271, 0.4445], ["O", "1a", 0.1346, 0.5979, 0.2008], ["O", "1a", 0.1623, 0.3143, 0.0608], ["O", "1a", 0.1652, 0.7391, 0.0618], ["O", "1a", 0.2417, 0.0778, 0.1607], ["O", "1a", 0.2881, 0.8225, 0.6655], ["O", "1a", 0.303, 0.9275, 0.2994], ["O", "1a", 0.3085, 0.9813, 0.9653], ["O", "1a", 0.3178, 0.3677, 0.298], ["O", "1a", 0.3159, 0.472, 0.9349], ["O", "1a", 0.3338, 0.3243, 0.6476], ["O", "1a", 0.3578, 0.2192, 0.4376], ["O", "1a", 0.4573, 0.9778, 0.5374], ["O", "1a", 0.4606, 0.563, 0.5369], ["O", "1a", 0.4711, 0.6983, 0.3953], ["O", "1a", 0.491, 0.3665, 0.1561], ["O", "1a", 0.4911, 0.7873, 0.1579], ["O", "1a", 0.5479, 0.1001, 0.8021], ["O", "1a", 0.5536, 0.7029, 0.803], ["O", "1a", 0.6449, 0.038, 0.0727], ["O", "1a", 0.695, 0.0068, 0.4013], ["O", "1a", 0.6994, 0.4033, 0.4058], ["O", "1a", 0.7376, 0.5296, 0.0646], ["O", "1a", 0.7779, 0.5395, 0.6686], ["O", "1a", 0.7758, 0.1379, 0.6722], ["O", "1a", 0.7986, 0.4099, 0.8207], ["O", "1a", 0.8816, 0.7814, 0.5387], ["O", "1a", 0.8883, 0.8817, 0.764], ["O", "1a", 0.9041, 0.1603, 0.912], ["O", "1a", 0.9112, 0.8941, 0.1972], ["O", "1a", 0.9152, 0.2989, 0.2018], ["O", "1a", 0.9311, 0.7472, 0.9067], ["O", "1a", 0.9696, 0.2573, 0.5331]], "relaxed_in": "r²SCAN", "starting_structure": "a measured one from the Crystallography Open Database"}, "values": {"gap_slope_with_pressure_meV_per_GPa": -12.5, "gap_slope_with_log_volume_eV": 0.85, "least_direct_gap_slope_with_log_volume_eV": null, "hydrostatic_bulk_modulus_GPa": 67.9}, "ground_state": {"method": "r²SCAN", "program": "dft", "energy_above_hull_meV_per_atom": 2, "band_gap_eV": 3.0, "band_gap_with_spin_orbit_eV": 2.67, "magnetic_order": "none"}, "notes_on_the_results": {"notes": ["With 2% less and more volume (steps of 0.02 in ln V), and the shape and atoms relaxed, the pressure changes by +1.42 and −1.29 GPa, which is a bulk modulus of 67.9 GPa. Each 1% of volume changes a by 0.26%, b by 0.15% and c by 0.63%, and the angles too.", "The r²SCAN gap changes by −16 meV when squeezed and by +17 meV when stretched, so dE/d ln V is 0.85 eV and dE/dP is −12.5 meV per GPa.", "The least direct gap changes by −64 meV when squeezed and by +31 meV when stretched. Those make no single slope. The squeezed side alone gives a dE/d ln V of 3.21 eV and the stretched side 1.55, and neither counts as a result.", "A slope of under 1 eV in the volume is within the method's error, so even its sign is unsure.", "The remaining notes are on the crystal's structure and ground state.", "The ground state's band edges weren't searched for again with spin–orbit coupling, so its gap with that may be too wide.", "Without spin–orbit coupling, a wide gap in r²SCAN of an oxide of Bi is typically within about 10% of the measured edge of absorption."]}, "run_times": {"this_property": ["r²SCAN relaxation in a fixed cell, 11 runs (56 atoms, 48 k-points): from 12 min (13 steps) to 38 min (18 steps) on 16 vCPUs, summing to 4.9 h.", "r²SCAN single point with band energies, 3 runs (56 atoms, 12 k-points, bands at 38 k-points): 1.9 to 4.6 min each on 16 vCPUs (AMD EPYC), summing to 11 min.", "Together these used 81 vCPU-hours."]}}